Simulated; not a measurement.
{"formula": "Sc9Mg3O2", "space_group": "P-3m1", "property": "Bader charges", "method": {"name": "r²SCAN, with Bader's analysis of the density", "program": "our DFT code", "known_error": "In our tests on over 100 crystals, our DFT code's and VASP's mean charges of an element differed by 0.01 e in the median, and by about 0.3 e at most, in perchlorates, where our DFT code's match a calculation with all the electrons."}, "notes": ["Sites are numbered by element in the order of the structure's list, and are given only where an element's atoms differ by 0.05 e or more.", "A Bader charge is not an oxidation state: in a salt it's usually smaller, and in an alloy it also counts how the atoms share the space.", "Our own script averages the atoms' charges, and gives any maximum of the density on a bond between two like atoms of a non-metal or metalloid to those atoms.", "Electrons between the atoms, as in an electride, count as an atom's unless the density has a maximum there."], "caution": "The crystal's structure or ground state is in some doubt; see the notes after the results.", "values": {"mean_charges_e": {"Sc": 0.34, "Mg": 0.61, "O": -1.64}, "charges_of_unlike_sites_e": {"Sc1": -0.29, "Sc2": 0.66, "Mg1": 0.68, "Mg2": 0.57}, "mean_basin_volumes_Å3": {"Sc": 21.8, "Mg": 13.9, "O": 12.9}, "electrons_outside_the_atoms_per_formula_unit": 1.64}, "structure": {"cell": {"a": 6.397, "c": 7.84}, "sites": [["Sc", "3e", 0.5, 0, 0], ["Sc", "6i", 0.1698, 0.8302, 0.3275], ["Mg", "1a", 0, 0, 0], ["Mg", "2d", "1/3", "2/3", 0.6643], ["O", "2d", "1/3", "2/3", 0.1584]], "relaxed_in": "r²SCAN", "starting_structure": "a calculated one from the Alexandria database"}, "ground_state": {"method": "r²SCAN", "program": "our DFT code", "energy_above_hull_meV_per_atom": 36, "magnetic_order": "ferromagnetic", "kind_of_order_is_decided_in_this_method": false}, "notes_on_the_results": {"notes": ["The density has maxima away from the nuclei, whose 1.64 electrons per formula unit belong to no atom.", "The basins leave out 5% of the cell, where the density is under 0.001 electrons per bohr³ or belongs to no atom.", "The remaining notes are on the crystal's structure and ground state.", "The magnetic order is undecided, since the lowest states are too close to rank with confidence. DFT often gives a metal weak moments that the real one lacks, so this one's may not be real."]}, "run_times": {"this_property": ["Our DFT code, r²SCAN single point with Bader charges (14 atoms, 448 k-points, spin-polarised): 70 s on 16 vCPUs (AMD EPYC)."]}}